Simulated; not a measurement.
{"formula": "Pu4PI5", "space_group": "C2/m", "property": "Bader charges", "method": {"name": "r²SCAN+U (U = 1 eV on Pu), with Bader's analysis of the density", "program": "our DFT code", "known_error": "In our tests on over 100 crystals, our DFT code's and VASP's mean charges of an element differed by 0.01 e in the median, and by about 0.3 e at most, in perchlorates, where our DFT code's match a calculation with all the electrons."}, "notes": ["Sites are numbered by element in the order of the structure's list, and are given only where an element's atoms differ by 0.05 e or more.", "A Bader charge is not an oxidation state: in a salt it's usually smaller, and in an alloy it also counts how the atoms share the space.", "Our own script averages the atoms' charges, and gives any maximum of the density on a bond between two like atoms of a non-metal or metalloid to those atoms.", "Electrons between the atoms, as in an electride, count as an atom's unless the density has a maximum there.", "The values leave out spin–orbit coupling.", "The remaining notes are on the crystal's structure and ground state.", "The ground state's moments on plutonium are the spins alone, without the orbital moments that spin–orbit coupling brings. The real moments on plutonium, and their order, may be quite different, and in many such metals they vanish.", "r²SCAN+U can choose the wrong magnetic order, or give one to a crystal that really has none."], "caution": "The crystal's structure or ground state is in some doubt; see the notes after the results.", "structure": {"cell": {"a": 19.465, "b": 4.345, "c": 8.908, "beta": 103.02}, "sites": [["Pu", "4i", 0.1507, 0, 0.074], ["Pu", "4i", 0.4998, 0, 0.2143], ["P", "2a", 0, 0, 0], ["I", "2c", 0, 0, 0.5], ["I", "4i", 0.3288, 0, 0.182], ["I", "4i", 0.3328, 0, 0.6574]], "relaxed_in": "r²SCAN+U (U = 1 eV on Pu)", "starting_structure": "a calculated one from the Alexandria database"}, "values": {"mean_charges_e": {"Pu": 1.37, "P": -1.88, "I": -0.72}, "charges_of_unlike_sites_e": {"I1": -0.74, "I2": -0.74, "I3": -0.69}, "mean_basin_volumes_Å3": {"Pu": 24.9, "P": 30.6, "I": 46.9}}, "ground_state": {"method": "r²SCAN+U", "program": "our DFT code", "energy_above_hull_meV_per_atom": 0, "magnetic_order": "antiferromagnetic"}, "notes_on_the_results": {"notes": ["The remaining notes are on the crystal's structure and ground state.", "By learned potentials' estimate, a mixture with Pu₃PI₃ (structure by analogy, space group I4_132), which is not calculated here, lies about 6 meV per atom below the lowest calculated mixture of competing phases. That is too little for an estimate to count, so the energy above the hull may be too low. The estimate rests on a structure that a learned potential relaxed, and DFT didn't.", "The lowest calculated mixture of competing phases rests on the fitted energy of Pu, with which that metal's compounds can be off by 1 eV for each of its atoms. Alloys and other metal-rich compounds of Pu are left out in r²SCAN+U, and one of them might lower the mixture.", "The crystal comes out as a metal with its U, which suits insulators: a U favours moments, and an order of charges or orbitals that would open a gap can be missed.", "Spin–orbit coupling takes the ground state's density of states at the Fermi level from 0.87 to 1.06 per eV per atom. So large a change may come from a sharp peak, and is then unreliable."]}, "run_times": {"this_property": ["Our DFT code, r²SCAN+U single point with Bader charges (20 atoms, 144 k-points, spin-polarised): 6.7 min on 16 vCPUs (Intel Xeon)."]}}